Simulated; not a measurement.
{"material": "amorphous Al₆₂Y₃₁La₇ oxide", "nominal_atomic_percent": {"Al": 24.8, "La": 2.8, "O": 60.0, "Y": 12.4}, "how_its_cells_were_made": "The learned potential PET-MAD-S 1.6 cooled 6 melts of about 100 atoms (starting temperature 3500 to 4400 K) at 77 to 98 K/ps, with its pressure corrected to DFT's, to 45% of their starting temperature, and then to 300 K in a few ps. VASP, in r²SCAN+rVV10 without spin, then relaxed each glass's atoms and volume at 0 K. Springs kept the hot anions from pairing. So fast a quench leaves more disorder than a real glass has, and the composition may really crystallise or unmix.", "cell": "Number 6 of 6. One cell's values scatter about the glass's.", "atoms_in_the_cell": {"Al": 25, "La": 3, "O": 60, "Y": 12}, "structure": {"method": "A learned potential's quench, last relaxed in r²SCAN+rVV10 by our DFT code.", "cubic_cell_side_angstrom": 10.876, "positions_angstrom": {"Al": [[4.24, 1.29, 3.73], [7.8, 6.8, 1.5], [7.34, 4.57, 3.73], [5.81, 3.25, 1.61], [6.1, 4.46, 6.41], [0.74, 8.34, 0.89], [1.61, 7.0, 7.42], [4.14, 8.69, 6.68], [6.32, 1.55, 10.1], [1.54, 2.21, 10.3], [5.84, 1.31, 6.41], [3.41, 0.7, 8.18], [3.87, 9.01, 3.53], [4.16, 4.55, 3.77], [6.16, 9.34, 0.99], [7.08, 7.39, 7.21], [8.49, 2.77, 6.02], [1.91, 6.26, 3.99], [1.31, 4.51, 8.96], [10.22, 2.1, 1.49], [10.57, 5.55, 1.82], [2.37, 5.41, 0.8], [4.98, 6.35, 1.59], [1.23, 8.51, 5.18], [3.4, 7.94, 10.39]], "La": [[9.16, 10.73, 10.34], [5.82, 5.29, 9.39], [3.46, 0.25, 0.83]], "O": [[3.12, 5.35, 4.95], [0.2, 1.53, 2.92], [9.34, 6.39, 0.93], [1.92, 0.38, 7.17], [3.5, 2.87, 4.12], [4.21, 1.74, 6.95], [4.77, 8.9, 5.06], [2.16, 2.07, 1.12], [4.71, 4.47, 7.45], [6.71, 10.78, 0.06], [8.93, 0.9, 1.66], [0.88, 6.79, 5.51], [10.87, 9.7, 5.34], [7.79, 8.08, 5.8], [10.85, 8.99, 2.25], [5.03, 4.69, 2.21], [7.91, 1.7, 9.42], [7.54, 6.23, 3.15], [5.57, 9.98, 2.5], [2.3, 8.05, 3.8], [10.68, 8.83, 10.33], [1.35, 2.81, 8.51], [3.25, 10.74, 3.36], [7.26, 3.21, 2.6], [2.64, 5.13, 2.54], [9.19, 1.24, 5.59], [2.37, 8.94, 0.52], [6.76, 10.86, 7.1], [10.62, 1.9, 10.62], [4.95, 8.78, 10.67], [4.86, 0.9, 9.43], [8.08, 10.13, 4.07], [0.03, 7.66, 7.85], [10.51, 3.83, 1.59], [2.5, 7.55, 8.96], [7.12, 5.66, 7.11], [5.03, 1.75, 2.14], [5.7, 1.11, 4.67], [3.77, 6.35, 0.27], [9.62, 3.39, 7.24], [6.39, 6.33, 0.6], [0.94, 3.26, 5.42], [2.18, 4.18, 10.46], [2.26, 0.63, 9.7], [5.4, 7.8, 7.58], [5.78, 4.6, 4.67], [7.99, 5.23, 9.56], [1.76, 5.25, 7.46], [10.12, 10.76, 8.12], [8.61, 4.13, 4.87], [2.38, 8.42, 6.56], [7.85, 8.32, 8.57], [4.76, 7.59, 2.74], [3.99, 9.9, 7.94], [7.58, 8.53, 1.54], [10.67, 5.13, 9.39], [5.97, 3.15, 10.77], [6.82, 2.82, 6.56], [1.01, 6.51, 0.98], [0.3, 5.44, 3.51]], "Y": [[8.73, 10.01, 6.4], [9.56, 6.98, 9.49], [7.07, 0.82, 2.92], [6.76, 8.36, 3.93], [1.15, 9.6, 8.49], [0.21, 1.54, 6.86], [1.41, 3.2, 3.19], [5.95, 9.72, 8.81], [10.51, 4.98, 5.74], [9.19, 3.51, 9.4], [10.16, 10.52, 3.42], [2.98, 3.6, 6.45]]}}, "density": {"method": "The volume that VASP's r²SCAN+rVV10 gave after the learned potential's quench.", "known_error": "It was 4% from the measured density (root mean square) in 45 oxide glasses and dense films.", "g_per_cm3": 4.02}, "thermal_conductivity": {"method": "Calculated by the harmonic theory of Allen and Feldman, in r²SCAN+rVV10 without spin, by our plane-wave PAW DFT code. That relaxed the cell's atoms again at its volume, to 0.003 eV/Å, and found its force constants by perturbation theory, at 500 eV and Γ. They were interpolated to 4×4×4 wavevectors, with the long-ranged forces of the Born charges. A mode's diffusivity sums its couplings to the others by the heat flux, and we gave that sum's delta function a Gaussian's standard deviation of 1.3 meV, which is four spacings of the lower half of the modes. The modes have Bose–Einstein statistics, and the structure is frozen at every temperature. Anharmonicity, the long free paths of sound waves, any electrons' heat and a film's interfaces are left out.", "known_error": "It usually reads low, and it failed its check on films. For about 55 bulk oxide glasses at room temperature, it gave a median 0.8 of the measured value, and 0.65 to 1.1 for eight in ten. About a quarter of those were measured as diffusivities, which we multiplied by our own heat capacities. For 19 oxide and nitride films the median was 0.8 too, but that range was 0.5 to 1.6, and it predicted the changes between one laboratory's films no better than assuming none. In–Zn and In–Ga–Zn oxides read 0.45 to 0.75, and no oxide of Hf or Zr could be checked. Other temperatures are nearly unchecked, and the cold values can be much lower still, as Si₃N₄'s was at 100 K.", "at_300_k_w_per_m_k": 0.953, "along_x_y_and_z_at_300_k_w_per_m_k": [0.93, 1.01, 0.917], "by_temperature_w_per_m_k": {"100 K": 0.435, "150 K": 0.633, "200 K": 0.776, "250 K": 0.879, "300 K": 0.953, "400 K": 1.05, "500 K": 1.1, "600 K": 1.13}}, "dielectric_response": {"method": "Perturbation theory in r²SCAN+rVV10 by our DFT code, on a shifted 2×2×2 mesh, with the ions' part from the harmonic modes at Γ. One soft mode can dominate that part in a cell.", "known_error": "These weren't themselves checked against measurements. In 356 oxide cells both constants were a median 2% above those of a method in VASP, whose static constant erred by about 25% against measured oxides. That one was 1.6 to 1.8 times too high for five of nine films with much La or Zr, and only 0.4 to 0.6 of the four highest measured constants, those of Nb₂O₅, SrTa₂O₆, LaLuO₃ and a bismuth borate.", "electronic_dielectric_constant": 3.21, "static_dielectric_constant": 12.0, "mean_born_charges_e": {"Al": 2.69, "La": 3.93, "O": -2.04, "Y": 3.61}}, "run_times": ["r²SCAN+rVV10 relaxation, perturbation theory with a field and Allen–Feldman sums in our DFT code (100 atoms): 441 s on 16 vCPUs (AMD EPYC)."]}